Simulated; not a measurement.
{"material": "Pnma HfSi(210) on C2/m Ta₂Te₃(20-1)", "family": "joints between two conductors", "design": {"substrate": "Ta2Te3", "film": "HfSi", "fit": 1}, "method": "One abrupt interface between two stoichiometric slabs in vacuum, at 0 K, with the film strained to the substrate. Indices are on the axes of each space group's standard setting. Each crystal was relaxed beforehand in r²SCAN+rVV10 in VASP. The learned potential PET-MAD ranked its faces and endings, and with D3 chose the arrangement, and but for magnetic metals and some other magnets set the film's thinning and inner displacements and each slab's far face, which DFT holds as they are. r²SCAN+rVV10 in our DFT code (PAW, 480 eV, dipole correction) relaxed up to 6 Å on each side of the interface, and the same atoms of each slab alone, for up to three pairs of endings. The values are those of the pair with the highest work of separation less the cost of its two cuts, which is the potential's less what the bare slabs gain in DFT.", "check_against_measurements": {"summary": "The works were compared with published values for 30 pairs. The 6 pairs of solid elements, whose values rest on estimated surface energies, were 0.27 J/m² off (root mean square), but the 24 of a metal on a carbide, nitride or boride, mostly measured as liquid drops and then raised by 28% (the median by which the solid metals' calculated surface energies exceed their liquids' measured surface tensions), were 1.3 J/m² too high on average, and their differences hardly beat predicting none (1.15 against 1.26 J/m²). The work functions of 41 faces, nearly all of elements, were 0.31 eV off, and 0.11 eV too low on average. Works between other compounds, and the distance, are unchecked. About a fifth of the library was added after this comparison: most of its magnets, ordered alloys and semimetals, every crystal of over 24 atoms, and those with Pr, Nd or a noble gas.", "properties": {"work of separation": {"bar": "missed, with an error in a change of 1.18 J/m², against a bar of 0.45 and 1.44 for predicting no change", "least_change_taken_as_resolved": "1.45 J/m²"}, "contact potential": {"bar": "missed, with an error in a change of 0.41 eV, against a bar of 0.30 and 0.82 for predicting no change", "least_change_taken_as_resolved": "0.45 eV"}}}, "warnings": ["Nothing tests how far the two crystals would react in time, or whether this interface could be grown. Other faces, endings or oxygen contents can give very different values."], "substrate": {"formula": "Ta2Te3", "space_group": "C2/m", "lattice_lengths_A": [14.65, 3.519, 12.299], "face": "(20-1)", "cells_in_the_ending": 1, "outer_planes_before_relaxing": "Te, Te₂ at 0.8 Å, Ta at 1.9 Å, Ta at 2.3 Å", "on_the_relaxed_bare_face": "each element's outermost atom lies at a depth of 0.0 Å for Te and 2.0 Å for Ta", "bare_work_function_eV": 4.83}, "film": {"formula": "HfSi", "space_group": "Pnma", "lattice_lengths_A": [6.853, 3.761, 5.218], "face": "(210)", "cells_in_the_ending": 1, "outer_planes_before_relaxing": "Hf₂Si₂, Hf₂Si₂ at 0.8 Å, Hf₂Si₂ at 2.6 Å", "on_the_relaxed_bare_face": "each element's outermost atom lies at a depth of 0.0 Å for Si and 0.4 Å for Hf", "note": "The lattice lengths are the unstrained crystal's, and the bare levels the strained film's.", "bare_work_function_eV": 4.23}, "fit": "2 cells of HfSi(210) on 3 of Ta₂Te₃(20-1), with [001] along [010], in 108.4 Å² and 140 atoms; the film is strained by +1.2% and +0.9% in the plane and −0.2% along its normal", "values": {"work_of_separation_J_per_m2": 0.72, "shortest_distance_across_A": 2.87, "contact_potential_eV": -0.6}, "standard_errors": {}, "definitions": {"work_of_separation_J_per_m2": "The energy to part the interface into two relaxed slabs, with the film still strained.", "shortest_distance_across_A": "The shortest distance between an atom of the substrate and one of the film.", "contact_potential_eV": "The film's work function less the substrate's, on the bare faces that join."}, "search": ["the learned potential PET-MAD, with D3's dispersion, relaxed 32 placings, and has a work of separation of 1.07 J/m² for this one", "Ta₂Te₃ ends, before relaxing and in one cell of its face, in Te, Te₂ at 0.8 Å, Ta at 1.9 Å, Ta at 2.3 Å", "HfSi ends, before relaxing and in one cell of its face, in Hf₂Si₂, Hf₂Si₂ at 0.8 Å, Hf₂Si₂ at 2.6 Å"], "other_endings": [], "bonding": "shortest distance across 2.87 Å (Si–Te, the film's atom first); contacts within 1.17 times their covalent radii and 0.7 Å of both atoms' shortest: Si–Te 0.9 per nm² at 2.87 Å, Hf–Te 6.5 per nm² at 2.87–3.25 Å", "structure": {"cell_A": [[-10.557, 0.0, 0.0], [-5.279, -10.27, 0.0], [0.0, 0.0, 38.4]], "symbols": "Te Te Te Ta Ta Ta Ta Te Te Te Te Te Te Ta Ta Ta Ta Te Te Te Te Te Te Ta Ta Ta Ta Te Te Te Te Te Te Ta Ta Ta Ta Te Te Te Te Te Te Ta Ta Ta Ta Te Te Te Te Te Te Ta Ta Ta Ta Te Te Te Si Si Hf Hf Hf Hf Si Si Si Si Hf Hf Hf Hf Si Si Si Si Hf Hf Hf Hf Si Si Si Si Hf Hf Hf Hf Si Si Si Si Hf Hf Hf Hf Si Si Si Si Hf Hf Hf Hf Si Si Si Si Hf Hf Hf Hf Si Si Si Si Hf Hf Hf Hf Si Si Si Si Hf Hf Hf Hf Si Si Si Si Hf Hf Hf Hf Si Si", "substrate_atoms": 60, "positions_from_the_learned_potential_A": [[-12.32, -3.47, 6.52], [-10.56, -0.18, 7.28], [-10.56, -7.05, 7.36], [-10.56, -4.42, 8.47], [-1.76, -1.87, 8.82], [-10.57, -9.2, 9.19], [-12.32, -6.64, 9.5], [-12.32, -4.03, 10.61], [-10.56, -0.62, 10.72], [-10.56, -7.57, 11.45], [-10.56, -3.09, 13.87], [-10.55, -10.07, 14.61], [-12.26, -6.62, 14.66], [-12.3, -3.99, 15.88], [-10.51, -1.47, 16.15], [-12.3, -8.79, 16.48], [-10.56, -6.21, 16.86], [-10.49, -3.62, 18.0], [-1.73, -0.22, 18.08], [-12.44, -7.13, 18.76], [-8.8, -3.47, 6.52], [-7.04, -0.18, 7.28], [-7.04, -7.05, 7.36], [-7.04, -4.42, 8.47], [-8.8, -1.87, 8.82], [-7.05, -9.2, 9.19], [-8.8, -6.64, 9.5], [-8.8, -4.03, 10.61], [-7.04, -0.62, 10.72], [-7.04, -7.57, 11.45], [-7.04, -3.09, 13.87], [-7.04, -10.04, 14.65], [-8.87, -6.7, 14.65], [-8.83, -4.04, 15.77], [-7.08, -1.47, 16.12], [-8.85, -8.81, 16.54], [-7.08, -6.19, 16.67], [-7.05, -3.65, 17.88], [-8.76, -0.18, 18.05], [-8.71, -7.16, 18.77], [-5.28, -3.47, 6.52], [-3.52, -0.18, 7.28], [-14.08, -7.05, 7.36], [-3.52, -4.42, 8.47], [-5.28, -1.87, 8.82], [-14.08, -9.2, 9.19], [-5.28, -6.64, 9.5], [-5.28, -4.03, 10.61], [-3.52, -0.62, 10.72], [-14.08, -7.57, 11.45], [-3.52, -3.09, 13.87], [-14.08, -10.01, 14.59], [-5.28, -6.66, 14.61], [-5.26, -4.02, 15.81], [-3.52, -1.49, 16.17], [-5.26, -8.77, 16.52], [-3.49, -6.14, 16.69], [-3.55, -3.61, 18.04], [-5.34, -0.25, 18.06], [-5.29, -6.96, 18.59], [-13.38, -6.03, 31.88], [-9.23, -0.89, 31.88], [-4.07, -3.55, 31.47], [-13.26, -8.69, 31.46], [-10.66, -6.6, 31.02], [-6.67, -1.47, 31.02], [-11.94, -4.2, 31.16], [-10.67, -9.34, 31.16], [-2.75, -3.25, 29.22], [-14.59, -8.39, 29.22], [-9.34, -0.83, 29.09], [-13.27, -5.97, 29.09], [-10.62, -3.89, 28.59], [-11.99, -9.03, 28.58], [-6.62, -1.47, 28.38], [-10.71, -6.6, 28.38], [-8.08, -0.52, 26.71], [-3.97, -5.66, 26.71], [-14.6, -8.38, 26.55], [-2.73, -3.24, 26.55], [-5.37, -1.14, 26.05], [-11.96, -6.27, 26.05], [-11.89, -8.99, 25.89], [-10.72, -3.86, 25.89], [-13.32, -8.04, 24.2], [-9.27, -2.9, 24.2], [-4.05, -5.62, 24.04], [-7.98, -0.49, 24.0], [-10.61, -8.69, 23.58], [-11.97, -3.55, 23.53], [-11.9, -6.27, 23.33], [-5.41, -1.14, 23.33], [-2.76, -5.29, 21.57], [-9.27, -0.18, 21.48], [-9.32, -2.9, 21.55], [-13.27, -8.02, 21.55], [-10.62, -5.96, 20.95], [-6.68, -0.79, 20.98], [-11.9, -3.46, 20.79], [-10.72, -8.67, 20.92], [-8.1, -6.03, 31.88], [-3.95, -0.89, 31.88], [-9.35, -3.55, 31.47], [-7.98, -8.69, 31.46], [-5.38, -6.6, 31.02], [-1.39, -1.47, 31.02], [-6.66, -4.2, 31.16], [-5.39, -9.34, 31.16], [-8.02, -3.25, 29.22], [-9.31, -8.39, 29.22], [-4.06, -0.83, 29.09], [-7.99, -5.97, 29.09], [-5.34, -3.89, 28.59], [-6.71, -9.03, 28.58], [-1.34, -1.47, 28.38], [-5.43, -6.6, 28.38], [-2.8, -0.52, 26.71], [-9.25, -5.66, 26.71], [-9.32, -8.38, 26.55], [-8.0, -3.24, 26.55], [-10.64, -1.14, 26.05], [-6.68, -6.27, 26.05], [-6.61, -8.99, 25.89], [-5.44, -3.86, 25.89], [-8.06, -8.04, 24.21], [-3.98, -2.91, 24.19], [-9.34, -5.61, 24.01], [-2.71, -0.49, 24.01], [-5.33, -8.67, 23.57], [-6.71, -3.55, 23.54], [-6.67, -6.26, 23.41], [-10.67, -1.12, 23.35], [-8.03, -5.27, 21.54], [-3.98, -0.19, 21.52], [-4.03, -2.91, 21.5], [-8.05, -8.02, 21.56], [-5.32, -5.94, 21.21], [-1.42, -0.78, 21.03], [-6.58, -3.47, 20.77], [-5.47, -8.64, 20.89]], "relaxed_positions_A": [[-12.32, -3.47, 6.52], [-10.56, -0.18, 7.28], [-10.56, -7.05, 7.36], [-10.56, -4.42, 8.47], [-1.76, -1.87, 8.82], [-10.57, -9.2, 9.19], [-12.32, -6.64, 9.5], [-12.32, -4.03, 10.61], [-10.56, -0.62, 10.72], [-10.56, -7.57, 11.45], [-10.56, -3.09, 13.87], [-10.56, -10.08, 14.61], [-12.28, -6.65, 14.67], [-12.31, -4.01, 15.86], [-10.53, -1.49, 16.16], [-12.29, -8.78, 16.49], [-10.57, -6.24, 16.87], [-10.5, -3.62, 17.97], [-1.74, -0.23, 18.09], [-12.43, -7.18, 18.77], [-8.8, -3.47, 6.52], [-7.04, -0.18, 7.28], [-7.04, -7.05, 7.36], [-7.04, -4.42, 8.47], [-8.8, -1.87, 8.82], [-7.05, -9.2, 9.19], [-8.8, -6.64, 9.5], [-8.8, -4.03, 10.61], [-7.04, -0.62, 10.72], [-7.04, -7.57, 11.45], [-7.04, -3.09, 13.87], [-7.04, -10.06, 14.65], [-8.86, -6.72, 14.69], [-8.82, -4.04, 15.77], [-7.07, -1.49, 16.12], [-8.86, -8.82, 16.56], [-7.08, -6.19, 16.72], [-7.06, -3.63, 17.88], [-8.75, -0.2, 18.03], [-8.71, -7.17, 18.79], [-5.28, -3.47, 6.52], [-3.52, -0.18, 7.28], [-14.08, -7.05, 7.36], [-3.52, -4.42, 8.47], [-5.28, -1.87, 8.82], [-14.08, -9.2, 9.19], [-5.28, -6.64, 9.5], [-5.28, -4.03, 10.61], [-3.52, -0.62, 10.72], [-14.08, -7.57, 11.45], [-3.52, -3.09, 13.87], [-14.08, -10.05, 14.6], [-5.28, -6.69, 14.65], [-5.26, -4.02, 15.82], [-3.52, -1.48, 16.16], [-5.26, -8.78, 16.52], [-3.49, -6.17, 16.71], [-3.54, -3.58, 18.0], [-5.35, -0.26, 18.07], [-5.29, -6.99, 18.61], [-13.38, -6.09, 31.96], [-9.22, -0.95, 31.96], [-4.07, -3.61, 31.55], [-13.26, -8.75, 31.55], [-10.66, -6.66, 31.1], [-6.67, -1.53, 31.1], [-11.93, -4.26, 31.24], [-10.67, -9.4, 31.24], [-2.74, -3.31, 29.3], [-14.58, -8.45, 29.3], [-9.34, -0.89, 29.17], [-13.27, -6.03, 29.17], [-10.62, -3.95, 28.67], [-11.99, -9.09, 28.67], [-6.61, -1.53, 28.47], [-10.71, -6.66, 28.47], [-8.08, -0.58, 26.8], [-3.97, -5.72, 26.8], [-14.6, -8.44, 26.64], [-2.72, -3.3, 26.64], [-5.36, -1.2, 26.13], [-11.96, -6.34, 26.13], [-11.89, -9.05, 25.97], [-10.72, -3.92, 25.97], [-13.32, -8.06, 24.29], [-9.26, -2.93, 24.28], [-4.03, -5.65, 24.12], [-7.99, -0.51, 24.09], [-10.62, -8.7, 23.65], [-11.96, -3.55, 23.63], [-11.89, -6.26, 23.4], [-5.42, -1.15, 23.4], [-2.76, -5.27, 21.6], [-9.26, -0.17, 21.53], [-9.32, -2.88, 21.64], [-13.26, -8.0, 21.64], [-10.62, -5.96, 20.99], [-6.67, -0.79, 20.99], [-11.88, -3.47, 20.87], [-10.71, -8.67, 20.99], [-8.1, -6.09, 31.96], [-3.94, -0.95, 31.96], [-9.34, -3.61, 31.55], [-7.98, -8.75, 31.55], [-5.38, -6.66, 31.1], [-1.39, -1.53, 31.1], [-6.66, -4.26, 31.24], [-5.39, -9.4, 31.24], [-8.02, -3.31, 29.3], [-9.3, -8.45, 29.3], [-4.06, -0.89, 29.17], [-7.99, -6.03, 29.17], [-5.34, -3.95, 28.67], [-6.71, -9.09, 28.67], [-1.33, -1.53, 28.47], [-5.43, -6.66, 28.47], [-2.8, -0.58, 26.8], [-9.25, -5.72, 26.8], [-9.32, -8.44, 26.64], [-8.0, -3.3, 26.64], [-10.64, -1.2, 26.13], [-6.68, -6.34, 26.13], [-6.61, -9.05, 25.97], [-5.44, -3.92, 25.97], [-8.07, -8.07, 24.29], [-3.98, -2.93, 24.28], [-9.33, -5.65, 24.09], [-2.72, -0.52, 24.1], [-5.33, -8.68, 23.65], [-6.71, -3.55, 23.63], [-6.66, -6.26, 23.48], [-10.67, -1.12, 23.42], [-8.02, -5.26, 21.59], [-3.97, -0.18, 21.57], [-4.03, -2.89, 21.62], [-8.02, -7.99, 21.64], [-5.32, -5.94, 21.28], [-1.41, -0.77, 21.1], [-6.55, -3.49, 20.84], [-5.46, -8.63, 20.96]], "largest_force_eV_per_A": 0.035}, "run_times": ["structure search with the learned potential PET-MAD and D3 (140 atoms): 133 s on 16 vCPUs (Intel Xeon).", "r²SCAN+rVV10 relaxation of a slab in our DFT code, 3 runs (60 to 140 atoms): 100 to 513 s each on 16 vCPUs (AMD EPYC, Intel Xeon).", "r²SCAN+rVV10 single point of a slab in our DFT code, 3 runs (60 to 140 atoms): 95 to 472 s each on 16 vCPUs (AMD EPYC)."]}